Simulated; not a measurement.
{"material": "amorphous Zr₀.₆Ga₀.₄O₁.₈ on Si", "family": "amorphous insulators on silicon, germanium and other cubic channels", "design": {"channel": "Si", "host": "Zr", "guest": "Ga", "share": 0.4, "nitrogen": 0}, "what": "one cell of amorphous Zr₀.₆Ga₀.₄O₁.₈", "formula": "Ga16Zr24O72", "method": "Quenched from the melt with the learned potential PET-MAD, which also gave the vibrations, and relaxed with its cell in r²SCAN (our DFT code). The gap with vibrations is from one snapshot, so its difference from the gap at rest is noisy. A gap is at Γ. It passes over one filled level for every 20 anions, and up to as many empty ones that are spread over fewer than ten atoms. The optical permittivity is from r²SCAN in VASP.", "check_against_measurements": {"summary": "This method failed its check, against internal photoemission from one group on 12 channels and photoemission from seven groups on silicon. Between channels, a change in the insulator's conduction edge over the channel's valence edge was 0.68 eV off (root mean square), where 0.5 was allowed and predicting no change gives 0.70. A change of insulator was 0.69 eV off for electrons, against 0.64, and 0.87 for holes, against 0.92. Without silica, both were about twice as far off as predicting no change. Against internal photoemission, the conduction edges of insulators other than silica lay 0.5 eV too low on silicon, on average, and 0.5 eV too high on germanium. Barriers for holes were 0.7 eV too high on average, and Al₂O₃'s and HfO₂'s on silicon 0.9 to 2.3 eV too high. Nine of the alloy channels weren't compared, SiGe among them. The channel's gap, which the barrier for electrons subtracts, is unchecked, as are the density, the permittivity and the bonds.", "properties": {}}, "caveats": ["By our own rule, a cell is partly crystallised if its cations' strongest Bragg peak is over half a perfect crystal's. Glassy ones have 0.15 to 0.4 of it, and some lie between.", "The hybrid's gaps of these glasses can miss those of real films by about 2 eV either way. Silica's is 9.9 eV against a measured 8.9 (Afanas'ev and Stesmans, 2000)."], "quench_ps": 13.8, "partly_crystallised": true, "density_g_cm3": 5.161, "optical_permittivity_zz": 4.16, "gap_ev": {"r2scan": 3.921, "hse06": 5.038, "dielectric_dependent_pbe0": 5.697, "dielectric_dependent_pbe0_with_vibrations": 5.34}, "cations": {"Ga": {"anions_around": 4.438, "median_bond_angstrom": 1.877}, "Zr": {"anions_around": 6.542, "median_bond_angstrom": 2.133}}, "largest_force_left_ev_angstrom": 0.016, "structure_from_learned_potential": {"lattice_angstrom": [[11.274, 0.0, 0.0], [0.0, 11.274, 0.0], [0.0, 0.0, 11.274]], "sites_fractional": [["Ga", 0.7029, 0.8013, 0.9091], ["O", 0.7651, 0.194, 0.1203], ["Zr", 0.0905, 0.9195, 0.0054], ["O", 0.4057, 0.3316, 0.6744], ["Zr", 0.0619, 0.7265, 0.4216], ["Ga", 0.8371, 0.3344, 0.0648], ["Ga", 0.0696, 0.4546, 0.0956], ["O", 0.6583, 0.6109, 0.83], ["O", 0.2229, 0.4773, 0.5686], ["O", 0.3381, 0.9791, 0.6122], ["O", 0.4703, 0.764, 0.5588], ["Zr", 0.4771, 0.5642, 0.2625], ["Zr", 0.6493, 0.211, 0.5698], ["O", 0.9976, 0.3355, 0.014], ["O", 0.0144, 0.1309, 0.5408], ["O", 0.0056, 0.595, 0.8234], ["O", 0.9817, 0.057, 0.8936], ["Zr", 0.6195, 0.5585, 0.0038], ["O", 0.4335, 0.6118, 0.0714], ["Ga", 0.846, 0.4561, 0.5487], ["O", 0.2602, 0.7185, 0.7278], ["O", 0.5853, 0.9681, 0.3424], ["Ga", 0.7791, 0.3008, 0.7817], ["Zr", 0.1865, 0.0425, 0.5066], ["O", 0.7698, 0.4533, 0.9612], ["O", 0.7008, 0.986, 0.1323], ["O", 0.7768, 0.588, 0.6393], ["O", 0.1856, 0.5526, 0.0384], ["O", 0.3242, 0.971, 0.3875], ["O", 0.9755, 0.3718, 0.4505], ["Zr", 0.1385, 0.1905, 0.93], ["Zr", 0.2216, 0.3525, 0.7025], ["O", 0.5046, 0.7337, 0.2904], ["O", 0.5716, 0.1466, 0.7313], ["O", 0.286, 0.7935, 0.943], ["Zr", 0.4723, 0.9263, 0.4836], ["Ga", 0.9178, 0.7103, 0.1231], ["O", 0.9521, 0.551, 0.1552], ["Zr", 0.0048, 0.9714, 0.2711], ["O", 0.6317, 0.8159, 0.7604], ["O", 0.885, 0.4088, 0.7122], ["O", 0.1255, 0.1258, 0.3422], ["Zr", 0.8372, 0.5548, 0.8148], ["Ga", 0.3197, 0.9668, 0.2228], ["O", 0.816, 0.702, 0.9734], ["O", 0.4334, 0.979, 0.8108], ["Ga", 0.0158, 0.8436, 0.6824], ["Zr", 0.2378, 0.4514, 0.3776], ["Zr", 0.7759, 0.9335, 0.5101], ["Zr", 0.817, 0.0649, 0.001], ["O", 0.7497, 0.7182, 0.2143], ["Ga", 0.4414, 0.1964, 0.3528], ["O", 0.8249, 0.938, 0.3394], ["O", 0.242, 0.1941, 0.5946], ["Zr", 0.2711, 0.8986, 0.7789], ["Zr", 0.2098, 0.2226, 0.2055], ["Ga", 0.5093, 0.4282, 0.7533], ["O", 0.8823, 0.9404, 0.6595], ["Zr", 0.9661, 0.1088, 0.7095], ["O", 0.804, 0.1747, 0.6758], ["O", 0.2304, 0.7357, 0.4731], ["O", 0.604, 0.4711, 0.1591], ["O", 0.8287, 0.3806, 0.2373], ["O", 0.3376, 0.4521, 0.2062], ["O", 0.1017, 0.5638, 0.3508], ["O", 0.3695, 0.1277, 0.2154], ["O", 0.7062, 0.7642, 0.489], ["O", 0.1051, 0.3703, 0.2417], ["O", 0.1121, 0.1192, 0.0969], ["O", 0.617, 0.9705, 0.5934], ["O", 0.9895, 0.7264, 0.5813], ["O", 0.2533, 0.4783, 0.8372], ["O", 0.4974, 0.4464, 0.9177], ["O", 0.9334, 0.9525, 0.0951], ["Zr", 0.3347, 0.4548, 0.013], ["O", 0.0871, 0.8281, 0.8292], ["O", 0.4369, 0.8946, 0.1377], ["Zr", 0.1532, 0.656, 0.8854], ["Zr", 0.6215, 0.6795, 0.6464], ["O", 0.1219, 0.9759, 0.6702], ["O", 0.8739, 0.5735, 0.4179], ["O", 0.2902, 0.2214, 0.8277], ["O", 0.2435, 0.3023, 0.0404], ["O", 0.053, 0.7447, 0.0269], ["O", 0.6485, 0.3602, 0.7078], ["O", 0.7296, 0.3553, 0.484], ["O", 0.5865, 0.7619, 0.0208], ["O", 0.3039, 0.2845, 0.3698], ["O", 0.0685, 0.9162, 0.4314], ["O", 0.5969, 0.2446, 0.3142], ["Ga", 0.5943, 0.9826, 0.7656], ["Zr", 0.3287, 0.6396, 0.5787], ["O", 0.4848, 0.5651, 0.6668], ["O", 0.0714, 0.2494, 0.7673], ["O", 0.1714, 0.9182, 0.1772], ["O", 0.3808, 0.5482, 0.4157], ["Ga", 0.4155, 0.7734, 0.0333], ["O", 0.6279, 0.5366, 0.373], ["Ga", 0.6858, 0.3902, 0.3166], ["Ga", 0.7423, 0.6566, 0.3677], ["Zr", 0.6147, 0.8464, 0.2051], ["Ga", 0.9859, 0.2168, 0.4069], ["O", 0.7485, 0.1105, 0.4622], ["O", 0.9095, 0.1366, 0.2891], ["O", 0.9822, 0.7812, 0.2644], ["O", 0.4822, 0.1425, 0.5054], ["Ga", 0.9567, 0.4731, 0.3095], ["O", 0.7113, 0.9703, 0.8906], ["O", 0.8106, 0.2252, 0.9154], ["Zr", 0.7295, 0.1002, 0.276], ["Zr", 0.3923, 0.1446, 0.6986], ["O", 0.2093, 0.0185, 0.9046]]}, "structure_after_r2scan": {"lattice_angstrom": [[11.176, 0.052, -0.099], [0.052, 11.508, -0.177], [-0.099, -0.177, 11.154]], "sites_fractional": [["Ga", 0.708, 0.8019, 0.9094], ["O", 0.7711, 0.1903, 0.1277], ["Zr", 0.0938, 0.9294, 0.999], ["O", 0.413, 0.3268, 0.6806], ["Zr", 0.0639, 0.728, 0.422], ["Ga", 0.8372, 0.3306, 0.0641], ["Ga", 0.0765, 0.4498, 0.0892], ["O", 0.6644, 0.6183, 0.8393], ["O", 0.2289, 0.4707, 0.5666], ["O", 0.338, 0.9741, 0.606], ["O", 0.466, 0.7505, 0.5764], ["Zr", 0.478, 0.5863, 0.2715], ["Zr", 0.6499, 0.2214, 0.5707], ["O", 0.0003, 0.3301, 0.0114], ["O", 0.0182, 0.1303, 0.5388], ["O", 0.0037, 0.6029, 0.8249], ["O", 0.9801, 0.0631, 0.8907], ["Zr", 0.6344, 0.5714, 0.0242], ["O", 0.4401, 0.6255, 0.079], ["Ga", 0.847, 0.4523, 0.5457], ["O", 0.2568, 0.717, 0.7326], ["O", 0.5782, 0.9719, 0.343], ["Ga", 0.7872, 0.3024, 0.7855], ["Zr", 0.1878, 0.0401, 0.5039], ["O", 0.7744, 0.4588, 0.9683], ["O", 0.6967, 0.9844, 0.1326], ["O", 0.7765, 0.5792, 0.6394], ["O", 0.1867, 0.5513, 0.0331], ["O", 0.3193, 0.9668, 0.3843], ["O", 0.9753, 0.3706, 0.4476], ["Zr", 0.1492, 0.1933, 0.9248], ["Zr", 0.2309, 0.3482, 0.6999], ["O", 0.4859, 0.7606, 0.3238], ["O", 0.5821, 0.138, 0.7263], ["O", 0.2856, 0.8027, 0.9405], ["Zr", 0.463, 0.8885, 0.4672], ["Ga", 0.9425, 0.7031, 0.1111], ["O", 0.9589, 0.5484, 0.1493], ["Zr", 0.9935, 0.9632, 0.2708], ["O", 0.6485, 0.8142, 0.7537], ["O", 0.8888, 0.4085, 0.7157], ["O", 0.1263, 0.1289, 0.3397], ["Zr", 0.8382, 0.5515, 0.8179], ["Ga", 0.3148, 0.9681, 0.2201], ["O", 0.8175, 0.7037, 0.9886], ["O", 0.4372, 0.9758, 0.8066], ["Ga", 0.0091, 0.8489, 0.6801], ["Zr", 0.2422, 0.4572, 0.3728], ["Zr", 0.7606, 0.9302, 0.5076], ["Zr", 0.8159, 0.067, 0.0004], ["O", 0.6915, 0.6903, 0.2148], ["Ga", 0.4432, 0.1978, 0.3535], ["O", 0.8111, 0.928, 0.3348], ["O", 0.2487, 0.19, 0.589], ["Zr", 0.2727, 0.8995, 0.7718], ["Zr", 0.2082, 0.2207, 0.2058], ["Ga", 0.5115, 0.4279, 0.7642], ["O", 0.8767, 0.946, 0.6528], ["Zr", 0.9688, 0.1086, 0.7065], ["O", 0.8117, 0.1823, 0.6743], ["O", 0.2309, 0.735, 0.4827], ["O", 0.5944, 0.47, 0.1648], ["O", 0.8256, 0.3865, 0.2321], ["O", 0.3405, 0.4761, 0.2098], ["O", 0.0992, 0.5645, 0.3543], ["O", 0.3664, 0.1234, 0.218], ["O", 0.6996, 0.7582, 0.49], ["O", 0.1081, 0.3732, 0.239], ["O", 0.1221, 0.1183, 0.087], ["O", 0.5972, 0.9532, 0.5834], ["O", 0.9838, 0.7317, 0.5761], ["O", 0.262, 0.4744, 0.8348], ["O", 0.5048, 0.4583, 0.9274], ["O", 0.9348, 0.9563, 0.0893], ["Zr", 0.343, 0.4597, 0.0188], ["O", 0.0826, 0.8317, 0.8267], ["O", 0.4347, 0.8931, 0.1391], ["Zr", 0.1562, 0.6607, 0.8841], ["Zr", 0.6211, 0.6715, 0.6504], ["O", 0.1205, 0.9732, 0.6657], ["O", 0.8693, 0.5685, 0.4143], ["O", 0.2996, 0.216, 0.8254], ["O", 0.2511, 0.3083, 0.0448], ["O", 0.0692, 0.7515, 0.0255], ["O", 0.6518, 0.3605, 0.7156], ["O", 0.7292, 0.3541, 0.4786], ["O", 0.5876, 0.772, 0.0159], ["O", 0.3098, 0.2943, 0.3588], ["O", 0.0683, 0.9135, 0.4259], ["O", 0.5961, 0.2436, 0.3057], ["Ga", 0.5969, 0.9753, 0.7578], ["Zr", 0.328, 0.6302, 0.5893], ["O", 0.4849, 0.5588, 0.6763], ["O", 0.0775, 0.2475, 0.7643], ["O", 0.1643, 0.9214, 0.1764], ["O", 0.3815, 0.5583, 0.4199], ["Ga", 0.4187, 0.7769, 0.025], ["O", 0.6184, 0.5331, 0.3839], ["Ga", 0.6768, 0.3915, 0.3076], ["Ga", 0.7344, 0.6487, 0.3712], ["Zr", 0.6089, 0.8529, 0.2072], ["Ga", 0.9885, 0.2162, 0.4079], ["O", 0.7381, 0.1042, 0.4679], ["O", 0.9039, 0.1248, 0.3001], ["O", 0.971, 0.7761, 0.2598], ["O", 0.4846, 0.1642, 0.5089], ["Ga", 0.9577, 0.4724, 0.3062], ["O", 0.713, 0.9684, 0.8904], ["O", 0.8, 0.2288, 0.9219], ["Zr", 0.7217, 0.0995, 0.2781], ["Zr", 0.4012, 0.1383, 0.6923], ["O", 0.2118, 0.0199, 0.8963]]}, "run_times": ["r²SCAN and HSE06 on the channel's crystal in our DFT code (8 atoms): 26 s on 16 vCPUs (Intel Xeon).", "melt, quench and vibrations of the glass with PET-MAD, 6 runs (112 atoms): 2,018 to 3,136 s each on 4 vCPUs (AMD EPYC).", "r²SCAN relaxation of the glass in our DFT code, 6 runs (112 atoms): 100 to 1,210 s each on 16 vCPUs (AMD EPYC, Intel Xeon).", "levels of the glass in our DFT code, once with HSE06 and twice with dielectric-dependent PBE0, 6 runs (112 atoms): 332 to 694 s each on 16 vCPUs (AMD EPYC, Intel Xeon).", "melt and quench of the insulator on the channel with PET-MAD, 10 runs (216 atoms): 695 to 1,770 s each on 16 vCPUs (AMD EPYC, Intel Xeon).", "r²SCAN relaxation of the stack in our DFT code, 10 runs (216 atoms): 104 to 413 s each on 16 vCPUs (AMD EPYC, Intel Xeon)."]}